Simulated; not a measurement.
{"formula": "Ba2TmReO6", "space_group": "Fm-3m", "property": "magnetic ordering temperature, exchange couplings and magnons", "method": {"name": "r²SCAN linear response, with a classical Monte Carlo", "program": "Our DFT code and UppASD 6.0.2"}, "notes": ["These values belong to the calculated collinear order, which may well not be the real one, and another order would have others.", "The spins are turned slightly, with all the electrons free to relax, and the energy is mapped on E = −Σ J e·e over pairs of unit vectors, so a positive J favours parallel spins.", "The model leaves out anisotropy, which can hold a collinear order against a small gain.", "The Curie–Weiss temperature is much rougher than an ordering temperature, and can have the wrong sign where couplings compete.", "A coupling's neighbours are the number of such pairs that an atom of its first site has, on average.", "The values leave out spin–orbit coupling.", "The remaining notes are on the crystal's structure and ground state.", "Tm is calculated as trivalent, with its 4f electrons held in the core, so their moment and levels are left out. Its PAW file is pslibrary's, regenerated with an added f projector that was set by agreement with VASP.", "Without a U, r²SCAN can turn an insulating oxide or halide with moments into a metal.", "The ground state's values with spin–orbit coupling are our DFT code's without it, plus the changes that VASP finds in r²SCAN, since our DFT code can't add it with our PAW files that hold 4f electrons in the core.", "The magnetic orders were compared without spin–orbit coupling, which is strong on Re, and can change which is lowest.", "r²SCAN can give a metal moments that are too large, or that the real one lacks, and can choose the wrong order."], "caution": "Some of these results are doubtful; see the notes after them.", "values": {"curie_temperature_without_4f_moments_K": null, "mean_field_temperature_without_4f_moments_K": null, "curie_weiss_temperature_without_4f_moments_K": 160, "model_keeps_the_order": false, "magnon_bandwidth_meV": null, "mean_spins_with_what_they_induce_μB": {"Re": 2.0}, "chief_couplings": [{"pair": "Re–Re", "distance_Å": 5.88, "neighbours": 12, "J_meV": 8.2}, {"pair": "Re–Re", "distance_Å": 8.32, "neighbours": 6, "J_meV": -8.7}, {"pair": "Re–Re", "distance_Å": 11.77, "neighbours": 12, "J_meV": -0.4}]}, "structure": {"cell": {"a": 8.321}, "sites": [["Ba", "8c", 0.25, 0.25, 0.25], ["Tm", "4a", 0, 0, 0], ["Re", "4b", 0.5, 0.5, 0.5], ["O", "24e", 0.2634, 0, 0]], "relaxed_in": "r²SCAN", "starting_structure": "a calculated one from the Materials Project"}, "ground_state": {"method": "r²SCAN", "program": "our DFT code", "energy_above_hull_meV_per_atom": 0, "magnetic_order_without_4f_moments": "ferromagnetic", "kind_of_order_is_decided_in_this_method": false}, "notes_on_the_results": {"notes": ["An oxide or a halide without a gap is often a false metal, whose couplings can be far from the real crystal's.", "In this calculation it is a metal. The 4f spins of Tm are left out, since those electrons are held in the core. So these results are for the other spins alone. In the real crystal the 4f spins couple to those, which can change the order, its temperature and its magnons, most where the other spins' own couplings are weak.", "All of one atom's couplings add up to: Re +41.2 meV. The model fades them out between 12 and 24 Å, and each sum is of the faded ones, though the chief couplings are given whole.", "Cooled in UppASD, the model ends in a spiral with a period of about 14 Å, 4.1 meV per spin below this order. That gain is 16.4% of the cooled state's energy. In that state the Re–Re pairs at 5.88 Å that are parallel in this order have a mean cosine of +0.25, and the Re–Re pairs at 8.32 Å that are parallel in this order have a mean cosine of −0.50.", "In a classical Monte Carlo (UppASD) the cooled state orders at 71 K, against 191 K in mean field. Since that state isn't the collinear order that was calculated, neither of its temperatures is given as a value. Couplings from small turns may not hold so far from the calculated order, so they suggest only that turning some spins would lower it.", "The response is on a k-mesh of 729 points, with a smearing of 0.1 eV.", "A metal's distant couplings converge slowly. In our test on 142 metals of up to 16 atoms, by the force theorem, a k-mesh 1.5 times as fine, with the couplings faded out by 36 Å, changed the mean-field temperature by a median 1%. It changed those stiffnesses and magnon speeds that we would give as values by a median 3%, and one in ten by over 14%, and it reversed the order's stability against small turns in 9 of the metals.", "The remaining notes are on the crystal's structure and ground state.", "The magnetic order is undecided, since the lowest states are too close to rank with confidence.", "The Re ions lie on a symmetry axis and, by a rough count from the net moment, may have their d level partly filled. Uniform strains that split it led to no clearly lower state, but no run started from a Jahn–Teller distortion that alternates from ion to ion. So r²SCAN could have missed a gap that needs such a distortion, or an order of the orbitals or charges.", "Spin–orbit coupling takes the ground state's density of states at the Fermi level from 0.40 to 0.24 per eV per atom."]}, "run_times": {"this_property": ["Our DFT code, r²SCAN single point (10 atoms, 5×5×5 k-mesh, spin-polarised, light settings): 7 s on 4 vCPUs (AMD EPYC).", "Our DFT code, r²SCAN single point with exchange couplings (10 atoms, 9×9×9 k-mesh, spin-polarised): 3.3 min on 4 vCPUs (Intel Xeon).", "UppASD, classical Heisenberg Monte Carlo temperature scan with the model's ground state (1 spin and 190 couplings per cell, supercells of some thousands of spins): 4.0 min on 2 vCPUs (AMD EPYC).", "Together these used 22 vCPU-minutes."]}}